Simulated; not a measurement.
{"formula": "Rb2TbYO4", "space_group": "P-3m1", "property": "point defect", "of": {"defect": "Zr on Y's site"}, "method": {"name": "r²SCAN supercell at one k-point, searched from several starting structures in PBEsol, corrected for its size, and set against HSE06's band edges", "program": "VASP 6.6.1, with our DFT code for the band edges and the permittivity, and pydefect 0.10.1 for the correction"}, "notes": ["Charges from +1 to −1 were calculated, in a supercell of 72 atoms whose images lie 10.5 Å apart. There, at one mean-value k-point, away from Γ, VASP relaxed nine defect structures with PBEsol, and then, with r²SCAN, the best at each charge that the defect held. A relaxation stops, often at its first step in the second functional, once it is predicted to gain under 4 meV more in the first or 8 meV in the second, and that gain is counted. One that runs out of steps may have up to 50 meV left. The size correction (after Kumagai and Oba) uses a static permittivity of 9.9 to 15.9 by axis.", "Aligned by the mean electrostatic potential, HSE06's valence-band top lies 0.73 eV below r²SCAN's, and its conduction-band bottom 0.26 eV above r²SCAN's, whose gap is 4.32 eV with the supercell's settings. The 4f electrons of Tb are held in the core, so any band edge, level or trapping that they would bring is left out. Unless it is said below, a deep level stays put while those edges move, so its depth changes by that edge's shift.", "The competing phases have Tb only as trivalent, so a real phase with another valence could raise the defect's least cost.", "The remaining notes are on the crystal's structure and ground state.", "Tb is calculated as trivalent, with its 4f electrons held in the core, so their moment and levels are left out. Its PAW file is pslibrary's, regenerated with an added f projector that was set by agreement with VASP.", "Tb's filled 4f level can really lie above the anions' bands, and narrow the gap greatly.", "The gap in r²SCAN is usually too narrow, unless a real 4f level lies inside it."], "caution": "Some of these results are doubtful; see the notes after them.", "structure": {"cell": {"a": 3.489, "c": 13.017}, "sites": [["Rb", "2d", "1/3", "2/3", 0.2505], ["Tb", "1a", 0, 0, 0], ["Y", "1b", 0, 0, 0.5], ["O", "2d", "1/3", "2/3", 0.5877], ["O", "2d", "1/3", "2/3", 0.9112]], "relaxed_in": "r²SCAN", "starting_structure": "a calculated one from the Open Quantum Materials Database"}, "values": {"host_band_gap_eV": 5.31, "stable_charges": [1, 0], "further_charges_may_be_stable": true, "transition_levels": [{"charges": "+1/0", "above_valence_band_eV": 4.45, "below_conduction_band_eV": 0.86, "kind": "electron localised at the defect"}], "formation_energy_with_fermi_level_at_valence_band_top_eV": {"+1": -3.23, "0": 1.22}, "formation_energy_with_fermi_level_in_mid_gap_eV": -0.57, "growth_for_these_energies": {"favours_the_defect": "most", "chemical_potentials_from_elements_at_0_K_eV": {"Zr": -3.2, "Y": -3.3}, "in_equilibrium_with": ["elemental Rb", "solid Rb₂ZrO₃ from the Materials Project", "solid Tb₁₃Y₃O₂₄ (structure by analogy)", "solid Tb₁₁Y₅O₂₄ (structure by analogy)"]}, "unpaired_electrons": {"+1": 0, "0": 1}, "capture_of_a_carrier": {"charge_before": 0, "captures": "hole", "zero_phonon_line_eV": 4.45, "relaxation_energy_eV": 1.06, "mean_phonon_energy_meV": 58, "huang_rhys_factor": 18.3, "classical_barrier_to_nonradiative_capture_eV": 2.71, "emission_peak_if_radiative_eV": 3.39, "emission_width_at_300_K_eV": 0.65}}, "ground_state": {"method": "r²SCAN", "program": "our DFT code", "energy_above_hull_meV_per_atom": 0, "magnetic_order_without_4f_moments": "none"}, "notes_on_the_results": {"notes": ["At the level (+1/0) the electron is localised on a single Zr (one with 6 O neighbours). Its energy is taken from the orbital that it fills, in the distorted cell with that orbital empty, since r²SCAN would spread it out, and moves with the conduction-band bottom from r²SCAN to HSE06. It isn't known whether the defect can turn negative, since no starting structure put a second electron into the first one's distortion.", "At a charge of +1, it has 6 O at 2.16 Å, where Y had 6 O at 2.32 Å. At a charge of 0 the defect has the localised electron. 70% of its orbital is on one Zr. The Zr's 6 bonds to O, of 2.16 Å, lengthen by between 0.05 and 0.11 Å.", "At a charge of 0 the defect can capture a hole from the valence-band top, which frees 4.45 eV. The atoms then move, by 1.9 amu^½ Å in mass-weighted distance, and give 1.06 eV to phonons, so the emission peaks at 3.39 eV. Of that relaxation, 0.39 eV is the correction for the cell's size, mostly for the ions' polarisation beyond it. The motion and its forces are only those within the cell. By the forces that set off that motion, the phonons' mean energy is 58 meV, and so the Huang–Rhys factor is 18. That makes the band 0.58 eV wide at half its height in the cold, and 0.65 eV at 300 K. The two states' parabolas cross 2.7 eV up, which is the classical barrier to capture without light. Any error in HSE06's gap passes into these energies. Stiff modes rule the phonons' mean energy, so the Huang–Rhys factor is a lower bound. The hole is taken from its band's edge, though by this method it first traps itself in this crystal, by 0.50 eV, which would lower the zero-phonon line by as much. In our tests in GaN, this method's emission peaks were 0.15 to 0.9 eV too low.", "Where Zr has a partly filled d or f shell, its levels are less sure, since r²SCAN misplaces such a shell. At a charge of −1 the extra electrons spread widely from each of the search's usual starting structures that settled in PBEsol, whose conduction band lies too low. So three distorted starting structures were relaxed again at a k-point where that band lies 0.27 eV higher. None gave a settled structure with those electrons localised in the gap. A DX centre isn't ruled out.", "O₂ is taken as no richer than at 1000 K and 1 bar, and all else is at 0 K. With the Fermi level less than 3.23 eV above the valence-band top its energy is below zero, so it would form until it had pushed the Fermi level back.", "Only the nearest neighbours are listed, so longer bonds may be left out. HSE06 often makes so wide a gap too narrow, by a few tenths of an eV or, in the widest, by over 2 eV, so levels may lie further from one edge or both than is given, and one just inside the true gap may be missed. The edges' error also passes into the formation energies of charged states, and of those with a shallow or localised carrier."], "on_the_method": {"known_error": "Twenty donors' levels were 0.15 eV from measured ones on average, but the seven deeper than 0.1 eV were 0.4 off and the worst 1.4; formation energies were 0.5 eV off for Schottky and Frenkel pairs, nearly all in halides, and a like calculation of neutral oxygen vacancies was 0.8 eV off."}}, "run_times": {"this_property": ["Our DFT code, r²SCAN single point (8 atoms, 98 k-points): 7 s on 4 vCPUs (Intel Xeon).", "Our DFT code, HSE06 single point with band energies (8 atoms, 54 k-points, bands at 2 k-points): 17 s on 16 vCPUs (AMD EPYC).", "Our DFT code, r²SCAN single point with band energies (8 atoms, 225 k-points, bands at 4 k-points): 11 s on 4 vCPUs (Intel Xeon).", "Our DFT code, r²SCAN DFPT Γ-point phonons, permittivity and Born charges with their ground state (8 atoms, 98 k-points, 128-point k-mesh for the field's response in a reduced basis, 576-point k-mesh for the sum of the electric susceptibility): 57 s on 16 vCPUs (AMD EPYC).", "pydefect, finite-size charge corrections, 13 runs: 2 to 4 s each on 4 vCPUs (AMD EPYC), summing to 34 s.", "Its runs, timed or not, include those on the perfect crystal, and any on an element, but not those behind its hull of competing phases."]}}